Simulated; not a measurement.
{"formula": "Y4Rh3Zn", "space_group": "Pmmm", "property": "optical response and colour of a metal", "method": {"name": "r²SCAN", "program": "dft", "known_error": "In our tests on 21 metals, its reflectance near 633 nm missed the measured one by 4 percentage points in the median, but by 19 to 28 in copper, TiN and AuAl₂, and in an earlier test by 38 in VN."}, "notes": ["The spectrum is that of independent particles, without local fields or spin–orbit coupling. The free electrons' damping isn't calculated, but taken as 0.1 eV. The transitions between bands are smeared by 0.1 eV, and their lifetimes, which would smooth peaks and dips, are left out.", "A reflectance is a flat surface's at normal incidence, and the colour is that of its mirror reflection in daylight. They and ε are means over polarisations. The film is free-standing and has that mean ε, and the sunlight is AM1.5G. The sphere is far smaller than the wavelength, and a value for a range is a mean over photon energy.", "The lowest plasmon is taken as the first energy at which ε₁ rises through zero with an ε₂ under 2, or under 5 if that zero is sharp. The strongest peak of energy loss can lie far higher. Over 8 eV ε₁ often grazes zero, so the plasmon can be many eV wide, and another zero could have counted. Its energy hasn't been tested against measurement."], "structure": {"cell": {"a": 3.454, "b": 4.879, "c": 9.734}, "sites": [["Y", "1a", 0, 0, 0], ["Y", "1c", 0, 0, 0.5], ["Y", "2r", 0, 0.5, 0.2427], ["Rh", "1f", 0.5, 0.5, 0], ["Rh", "2s", 0.5, 0, 0.2486], ["Zn", "1h", 0.5, 0.5, 0.5]], "relaxed_in": "r²SCAN", "starting_structure": "a guess, made by putting other elements into another crystal's structure, and relaxing or resizing it with learned potentials"}, "values": {"unscreened_plasma_energy_of_free_electrons_eV": 4.48, "least_unscreened_plasma_energy_over_polarisations_eV": 4.07, "polarisation_of_plasmon_and_onset": "along b", "lowest_plasmon_eV": 11.29, "interband_onset_eV": null, "reflectance_percent": {"450 nm": 37, "550 nm": 46, "633 nm": 59, "650 nm": 60}, "permittivity_at_633_nm": {"ε1": -6.5, "ε2": 11}, "interband_ε2": {"0.5 eV": 65, "0.75 eV": 44, "1 eV": 35, "1.25 eV": 26, "1.5 eV": 19, "2 eV": 10, "3 eV": 9.5, "5 eV": 9.5}, "plasmonic_quality_−ε1/ε2_at_633_nm": 0.6, "colour_CIELAB": {"L*": 75, "a*": 8, "b*": 12, "C*": 14}, "sunlight_absorbed_by_an_opaque_piece_percent": 40, "daylight_through_a_10_nm_film_percent": 44, "width_of_hyperbolic_range_eV": 0.0, "absorption_of_a_small_sphere_in_water_um2_per_um3": {"400 to 700 nm": 24, "700 to 1350 nm": 5.6}, "mean_interband_ε2_from_800_to_2500_nm": 35}, "ground_state": {"method": "r²SCAN", "program": "dft", "energy_above_hull_meV_per_atom": 18, "magnetic_order": "none"}, "notes_on_the_results": {"notes": ["The free electrons' plasma energy is 4.48 eV (4.4 along a, 5.0 along b and 4.1 along c). The plasmon is given for light polarised along b, where the crystal conducts best. That polarisation's ε₁ first rises through zero at 2.42 eV, but with an ε₂ of 8.0 that is too damped to count as a plasmon. The lowest zero that is sharp, or has little loss, is the plasmon at 11.29 eV.", "Up to 8 eV, the mean ε₂ of the transitions between bands has a local peak of 11 at 4.3 eV. For light polarised along b, the ε₂ of the transitions between bands is already over 1 at 0.3 eV, the lowest energy that is looked at, so no onset is given. A clear window, in which it stays under 1 just above the plasmon, is looked for only where the plasmon lies under 5 eV.", "At 633 nm, depending on the polarisation, it reflects 58% along a, 58% along b and 62% along c, a contrast of 4 points.", "Between 0.5 and 5 eV, a small sphere of it in water absorbs with its most prominent peak at 2.29 eV, where its cross-section for each volume is 29 μm² per μm³ and ε is −1.9 + 8.2i for the polarisation that absorbs most. By 5 eV that cross-section has risen further, to 51. The sphere's plasmon needs ε₁ near −3.5 and a small ε₂.", "From 2.32 eV to 2.62 eV, ε₁ is negative for one polarisation and positive for another, and that is the widest of several such stretches. But to count as hyperbolic it has to be larger in size than ε₂ in both, and no such range is 0.05 eV wide. Within that stretch it comes nearest at 2.45 eV, where ε is 1.5 + 7.6i along a, 0.43 + 8.2i along b and −1.5 + 8.2i along c."]}, "run_times": {"this_property": ["r²SCAN single point with independent-particle optics (8 atoms, 378 k-points, 189-point k-mesh for the optics, 139 bands, k·p interpolation between the k-points): 1.7 min on 4 vCPUs (AMD EPYC)."]}}